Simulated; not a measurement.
{"formula": "Sc4FePd", "space_group": "C2/c", "property": "Bader charges", "method": {"name": "r²SCAN, with Bader's analysis of the density", "program": "our DFT code", "known_error": "In our tests on over 100 crystals, our DFT code's and VASP's mean charges of an element differed by 0.01 e in the median, and by about 0.3 e at most, in perchlorates, where our DFT code's match a calculation with all the electrons."}, "notes": ["A Bader charge is not an oxidation state: in a salt it's usually smaller, and in an alloy it also counts how the atoms share the space.", "Our own script averages the atoms' charges, and gives any maximum of the density on a bond between two like atoms of a non-metal or metalloid to those atoms.", "Electrons between the atoms, as in an electride, count as an atom's unless the density has a maximum there.", "The remaining notes are on the crystal's structure and ground state.", "r²SCAN puts the magnetic metals Cr, Fe and Co too low in energy beside many of their compounds, so one that has been made can seem unstable, most of all where that element is among its competing phases.", "r²SCAN can give a metal moments that are too large, or that the real one lacks, and can choose the wrong order."], "values": {"mean_charges_e": {"Sc": 1.25, "Fe": -2.39, "Pd": -2.61}, "mean_basin_volumes_Å3": {"Sc": 14.5, "Fe": 27.1, "Pd": 37.0}}, "structure": {"cell": {"a": 8.246, "b": 12.089, "c": 5.68, "beta": 120.36}, "sites": [["Sc", "8f", 0.1202, 0.1736, 0.093], ["Sc", "8f", 0.2076, 0.4344, 0.2957], ["Fe", "4e", 0, 0.9997, 0.25], ["Pd", "4e", 0, 0.6373, 0.25]], "relaxed_in": "r²SCAN", "starting_structure": "a calculated one from the Alexandria database"}, "ground_state": {"method": "r²SCAN", "program": "our DFT code", "energy_above_hull_meV_per_atom": 97, "magnetic_order": "antiferromagnetic"}, "run_times": {"this_property": ["Our DFT code, r²SCAN single point with Bader charges, 2 runs (24 atoms, 180 k-points, spin-polarised): 3.8 to 7.1 min each on 16 vCPUs (AMD EPYC)."]}}